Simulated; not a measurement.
{"series": "SiH3OCH3*, on the clean faces of conductors", "what_changes": "the face", "about": "These values are gathered from the members' own records, and the series may have further members that aren't given here. A pair of members is compared in the methods that have both. The methods disagree on it if two put it in opposite orders, each by more than any stated margin, and it's otherwise too close to tell if one is within that margin. Signs are counted likewise. A percentage is null where the mean size is within the margin. Agreement between methods doesn't show that they're right.", "quantities": [{"quantity": "the energy of SiH3OCH3(g) → SiH3OCH3*, in eV", "methods_and_checks": ["Plane-wave PAW DFT. rev-vdW-DF2 made the structures and vibrations, from starts that learned potentials proposed, and r²SCAN+rVV10, optB88-vdW and RPBE are single points on those structures. optB88-vdW is close kin to rev-vdW-DF2, so their agreement shows little, and RPBE has no dispersion, so it binds large fragments too weakly. A star marks what is adsorbed. Each fragment is alone in its cell on a clean face, where a film that grows is crowded and rough. Energies are electronic, with no zero-point energy unless they say so. Against 9 binding energies of H, O and small molecules on Ru, Rh and Ir, derived from measurements, the mean absolute error was 0.33 eV (29% of the mean size) in rev-vdW-DF2, 0.49 (43%) in r²SCAN+rVV10, 0.33 (29%) in optB88-vdW and 0.29 (25%) in RPBE. In rev-vdW-DF2, all of them were too strong. RPBE's error is mostly that of NH₃ and two alkanes, which it binds too weakly or not at all. In rev-vdW-DF2, 7 differences between them of over 0.2 eV (0.61 on average) were 25% off, and 100% had the right sign. So rev-vdW-DF2 missed our pass mark (0.2 eV and 25%, with differences under 50% off and 85% right in sign). Trends between faces are barely tested. No measured case had a halogen, a precursor or a large ligand, or was on Mo or a compound."], "members": [{"member": "HfSi(210)", "rev-vdW-DF2": -1.67, "r²SCAN+rVV10": -1.79, "optB88-vdW": -1.64, "RPBE": -0.74}, {"member": "NbSi₂(10-12)", "note": "In DFT 1 of its 5 starts didn't stay whole, and the lowest of those became SiH2OCH3* + H*, so this minimum may be a high and short-lived one, whose energy is no guide to how strongly the face binds it.", "rev-vdW-DF2": -1.18, "r²SCAN+rVV10": -1.27, "optB88-vdW": -1.0, "RPBE": -0.26}, {"member": "TaSi₂(10-12)", "rev-vdW-DF2": -1.19, "r²SCAN+rVV10": -1.28, "optB88-vdW": -1.1, "RPBE": -0.22}, {"member": "ZrSi₂(021)", "rev-vdW-DF2": -0.9, "r²SCAN+rVV10": -1.05, "optB88-vdW": -0.79, "RPBE": 0.13}], "agreement": {"margin": 0.05, "all methods but RPBE": {"on_each_member's_sign": {"agree": 4, "disagree": 0}, "on_each_pair's_order": {"agree": 5, "disagree": 0, "too_close_to_tell": 1}}, "all methods": {"on_each_member's_sign": {"agree": 3, "disagree": 1}, "on_each_pair's_order": {"agree": 5, "disagree": 0, "too_close_to_tell": 1}}, "r²SCAN+rVV10 against rev-vdW-DF2": {"on_each_member's_sign": {"agree": 4, "disagree": 0}, "on_each_pair's_order": {"agree": 5, "disagree": 0, "too_close_to_tell": 1}, "mean_difference": -0.113, "mean_absolute_difference_as_percent_of_the_mean_size": 9.1, "mean_absolute_difference_in_changes_between_members_as_percent_of_their_mean_size": 9.1}, "optB88-vdW against rev-vdW-DF2": {"on_each_member's_sign": {"agree": 4, "disagree": 0}, "on_each_pair's_order": {"agree": 5, "disagree": 0, "too_close_to_tell": 1}, "mean_difference": 0.102, "mean_absolute_difference_as_percent_of_the_mean_size": 8.3, "mean_absolute_difference_in_changes_between_members_as_percent_of_their_mean_size": 20.3}, "RPBE against rev-vdW-DF2": {"on_each_member's_sign": {"agree": 3, "disagree": 1}, "on_each_pair's_order": {"agree": 5, "disagree": 0, "too_close_to_tell": 1}, "mean_difference": 0.962, "mean_absolute_difference_as_percent_of_the_mean_size": 77.9, "mean_absolute_difference_in_changes_between_members_as_percent_of_their_mean_size": 15.9}}}]}